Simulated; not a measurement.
{"formula": "CaCuSF", "space_group": "P4/nmm", "property": "point defect", "of": {"defect": "Nd on Ca's site"}, "method": {"name": "DD-RSH-CAM supercell at one k-point, with the atoms held where r²SCAN left them after a search in PBEsol, and corrected for its size, with the 4f electrons of Nd held in the core, as many as Nd³⁺ has", "program": "VASP 6.6.1, with our DFT code for the band gap and the permittivities, and pydefect 0.10.1 for the correction", "known_error": "This sort of defect wasn't checked systematically, but donors' levels deeper than 0.1 eV were 0.4 eV from measured ones on average, and anion vacancies' 0.2 eV; any level at which the 4f shell of Nd gains or loses an electron is missing, and so is any charge that needs one."}, "notes": ["Charges from +1 to −1 were calculated, in a supercell of 64 atoms whose images lie 10.7 Å apart. There, at one mean-value k-point, away from Γ, VASP relaxed eight defect structures with PBEsol, and then, with r²SCAN, the best at each charge that the defect held. A relaxation stops, often at its first step in the second functional, once it is predicted to gain under 4 meV more in the first or 8 meV in the second, and that gain is counted. One that runs out of steps may have up to 50 meV left. The size correction (after Kumagai and Oba) uses a static permittivity of 12.2 to 14.8 by axis.", "Only the nearest neighbours are listed, so longer bonds may be left out.", "The remaining notes are on the crystal's structure and ground state.", "r²SCAN puts Cu's and Ag's filled d levels too high, so such a compound's gap is typically 0.6 to 1.1 eV too narrow, and can close."], "caution": "Some of these results are doubtful; see the notes after them.", "structure": {"origin_choice": 2, "cell": {"a": 3.784, "c": 8.382}, "sites": [["Ca", "2c", 0.25, 0.25, 0.3402], ["Cu", "2a", 0.75, 0.25, 0], ["S", "2c", 0.25, 0.25, 0.8247], ["F", "2b", 0.75, 0.25, 0.5]], "relaxed_in": "r²SCAN", "starting_structure": "a calculated one, made by putting other elements into a structure from the Materials Project or the Crystallography Open Database and relaxing it with the learned potential PET-OMat"}, "values": {"host_band_gap_eV": 3.82, "stable_charges": [1, 0, -1], "further_charges_may_be_stable": true, "transition_levels": [{"charges": "+1/0", "above_valence_band_eV": 3.12, "below_conduction_band_eV": 0.7}, {"charges": "0/-1", "above_valence_band_eV": 3.79, "below_conduction_band_eV": 0.03}]}, "ground_state": {"method": "r²SCAN", "program": "our DFT code", "energy_above_hull_meV_per_atom": 3, "magnetic_order": "none"}, "notes_on_the_results": {"notes": ["VASP then ran DD-RSH-CAM on four of the defect's structures and on the perfect cell, with the atoms held. Those are the states that were stable in r²SCAN or might become so, and the hybrid hasn't tested any other charge. The valence-band top is the perfect cell's highest level, moved by r²SCAN's step from its k-point to the true top, and the gap of 3.8 eV is DD-RSH-CAM's by our DFT code. DD-RSH-CAM's share of exact exchange falls from 100% at short range to 20% at long range, which is the inverse of the crystal's electronic permittivity, and is half way between at 0.3 Å. In our tests DD-RSH-CAM gives Cu₂O its measured gap, but makes those of CuCl, CuBr and CuI 0.5 to 0.8 eV too wide.", "As the Fermi level rises through the gap, the defect's charge goes from +1 to 0, then −1. (+1/0) lies 3.12 eV above the valence-band top and 0.70 eV below the conduction-band bottom. (0/−1) lies 3.79 eV above the valence-band top and 0.03 eV below the conduction-band bottom.", "Counting from the valence-band top, the study from r²SCAN's energies, in HSE06's gap of 2.9 eV, has (+1/0) at 2.46 eV. That puts (+1/0) 0.43 eV below HSE06's conduction-band bottom. That study's energy at a charge of 0 isn't plain r²SCAN's, whose self-interaction tends to spread a carrier. The trapped electron's energy is taken from its orbital, as calculated in the same structure without that carrier. Not all of that study's levels are settled.", "At a charge of +1, it has 4 F at 2.38 Å and 4 S at 2.93 to 2.98 Å, where Ca had 4 F at 2.32 Å and 4 S at 3.01 Å. At a charge of 0, with one unpaired electron and 56% of the atoms' spin on one Nd, it has 4 F at 2.44 Å and 4 S at 2.96 Å, where Ca had 4 F at 2.32 Å and 4 S at 3.01 Å. At a charge of −1, it has 4 F at 2.42 to 2.46 Å, 1 Cu at 2.85 Å and 4 S at 2.96 to 3.01 Å, where Ca had 4 F at 2.32 Å and 4 S at 3.01 Å, and one Cu atom has moved 0.9 Å off its site.", "At a charge of 0, DD-RSH-CAM leaves a force of 0.7 eV/Å, net of any in the perfect cell, on an atom, so that state might gain up to some tenths of an eV by relaxing. With self-interaction taken out, the study in r²SCAN traps an electron 0.43 eV from the conduction-band bottom, at a charge of 0. Methods can differ by half an eV or more on such a carrier, even on one structure.", "The 4f electrons of Nd are held in the core, so any band edge, level or trapping that they would bring is left out. At a charge of −1 the extra electrons spread widely from each of the search's usual starting structures that settled in PBEsol, whose conduction band lies too low. So two distorted starting structures were relaxed again at a k-point where that band lies 0.34 eV higher. The lowest structure that kept those electrons localised was relaxed in r²SCAN at the usual k-point, and kept them there too.", "No starting structure put a second electron into the first one's distortion, so a state with two may lie lower than any here, which would deepen its level or add one.", "The level (0/−1) lies so near the conduction-band bottom that the charge −1 may not be stable."]}, "run_times": {"this_property": ["Our DFT code, r²SCAN DFPT permittivity and Born charges with their ground state (8 atoms, 128 k-points, further k-points of its own for the field's response): 44 s on 4 vCPUs (AMD EPYC).", "Our DFT code, RPA@r²SCAN dielectric matrix at one q-point with its ground state (8 atoms, 4 k-points, 1,077 empty bands, 150 eV screening cutoff): 12 s on 16 vCPUs (AMD EPYC).", "Our DFT code, DD-RSH-CAM single point (8 atoms, 72 k-points): 24 s on 16 vCPUs (AMD EPYC).", "Our DFT code, r²SCAN single point (8 atoms, 72 k-points): 7 s on 4 vCPUs (AMD EPYC).", "Our DFT code, HSE06 single point (8 atoms, 72 k-points): 14 s on 16 vCPUs (AMD EPYC).", "Our DFT code, r²SCAN single point with band energies (8 atoms, 144 k-points, bands at 4 k-points): 9 s on 4 vCPUs (AMD EPYC).", "Our DFT code, r²SCAN DFPT Γ-point phonons, permittivity and Born charges with their ground state (8 atoms, 128 k-points, further k-points of its own for the field's response): 27 s on 16 vCPUs (AMD EPYC).", "pydefect, finite-size charge corrections, 15 runs: 1 to 4 s each on 4 vCPUs (AMD EPYC), summing to 37 s.", "Its runs, timed or not, include those on the perfect crystal, and the semilocal search for the defect's structures."]}}